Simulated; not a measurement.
{"formula": "Tl3BiSn2Te6", "space_group": "C2/m", "property": "electric field gradients and quadrupole couplings", "method": {"name": "r²SCAN+rVV10", "program": "dft", "known_error": "In our tests on 74 crystals, 83 quadrupole couplings of various elements lay typically 10% from the measured ones, and within 25% four times in five, though small ones can be far off."}, "notes": ["The gradients are for atoms at rest. Vzz is the tensor's principal value of largest size. A coupling is the size of eQVzz/h, for the isotope's tabulated quadrupole moment Q (Stone, IAEA, INDC(NDS)-0833, 2021, and for Bi arXiv:2503.19488). A site's number counts its element's sites in the structure's order. The gradients are calculated with harder PAW data than usual, which can change the gradients at elements other than Bi by about a tenth.", "Spin–orbit coupling is left out, which can move the gradients at and beside Tl, Bi, Sn and Te. In our tests it moved some heavy elements' by next to nothing, and Bi's in Bi₂Se₃ by over half."], "caution": "Some of these results are doubtful; see the notes after them.", "structure": {"cell": {"a": 20.132, "b": 4.41, "c": 9.36, "beta": 107.56}, "sites": [["Tl", "2a", 0, 0, 0], ["Tl", "4i", 0.3357, 0, 0.6663], ["Bi", "2c", 0, 0, 0.5], ["Sn", "4i", 0.3305, 0, 0.1623], ["Te", "4i", 0.1644, 0, 0.6029], ["Te", "4i", 0.1711, 0, 0.0708], ["Te", "4i", 0.4912, 0, 0.2573]], "relaxed_in": "r²SCAN+rVV10", "starting_structure": "a calculated one from the Alexandria database"}, "values": {"sites": {"Tl1": {"Vzz_1e21_V_per_m2": -6.66, "asymmetry": 0.15}, "Tl2": {"Vzz_1e21_V_per_m2": -5.69, "asymmetry": 0.08}, "Bi": {"Vzz_1e21_V_per_m2": -1.98, "asymmetry": 0.72, "Vzz_axis": "along b", "isotope": "209Bi", "quadrupole_coupling_size_MHz": 20.2, "highest_NQR_line_MHz": 3.21}, "Sn": {"Vzz_1e21_V_per_m2": 1.37, "asymmetry": 0.64}, "Te1": {"Vzz_1e21_V_per_m2": 2.32, "asymmetry": 0.24}, "Te2": {"Vzz_1e21_V_per_m2": 8.36, "asymmetry": 0.18}, "Te3": {"Vzz_1e21_V_per_m2": -2.91, "asymmetry": 0.33}}}, "ground_state": {"method": "r²SCAN+rVV10", "program": "dft", "energy_above_hull_meV_per_atom": 22, "magnetic_order": "none"}, "notes_on_the_results": {"notes": ["At Bi, a coarser mesh of k-points changes the gradient by 6%.", "By Löwdin's projections, Bi's p orbital along the axis of Vzz holds 0.87 electrons, and the two across it 0.86 each on average. These counts move charge from anions to cations, so they compare only between sites with like neighbours, and to about 0.03 electron. In our tests an imbalance of under 0.2 electron followed the gradient poorly.", "At Tl1, Tl2, Sn, Te1, Te2 and Te3, a coarser mesh of k-points may change the gradient by up to a quarter, or by 0.04 × 10²¹ V/m² where it is small."]}, "run_times": {"this_property": ["r²SCAN+rVV10 single point with electric field gradients, 2 runs (12 atoms, 800 eV cutoff): 1.9 min (240 k-points) and 2.6 min (525 k-points) on 16 vCPUs (Intel Xeon).", "r²SCAN+rVV10 single point (12 atoms, 240 k-points): 21 s on 16 vCPUs (Intel Xeon).", "Together these used 77 vCPU-minutes."]}}